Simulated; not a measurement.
{"formula": "Sr2SnSe3", "space_group": "Immm", "property": "Mössbauer parameters", "of": {"nucleus": "119Sn"}, "method": {"name": "r²SCAN+rVV10", "program": "dft", "known_error": "In our tests its isomer shifts missed 27 measured ones by 0.12 mm/s on average, and its splittings were typically a quarter off, and too large for tin(II)."}, "notes": ["The parameters are for atoms at rest. Velocities are for the γ ray of 23.87 keV. The splitting has the sign of eQVzz, for the excited level's tabulated quadrupole moment Q of −132 mb (Stone, IAEA, INDC(NDS)-0833, 2021).", "The isomer shift is against CaSnO₃ or SnO₂, from the density at the nucleus by a straight line that is fitted to the measured shifts of 27 sites. How well it ranks similar crystals hasn't been tested.", "Spin–orbit coupling is left out, which can move the gradients at and beside Sn. In our tests it moved some heavy elements' by next to nothing, and Bi's in Bi₂Se₃ by over half.", "The remaining notes are on the crystal's structure and ground state.", "The gap in r²SCAN+rVV10 is typically 20 to 30% too narrow, by our tests."], "structure": {"cell": {"a": 4.367, "b": 6.161, "c": 13.13}, "sites": [["Sr", "4i", 0, 0, 0.3341], ["Sn", "2a", 0, 0, 0], ["Se", "2d", 0.5, 0, 0.5], ["Se", "4j", 0.5, 0, 0.1638]], "relaxed_in": "r²SCAN+rVV10", "starting_structure": "a calculated one from the Alexandria database"}, "values": {"sites": {"Sn": {"isomer_shift_mm_per_s": 3.92, "quadrupole_splitting_mm_per_s": 0.18, "Vzz_1e21_V_per_m2": -2.1, "asymmetry": 0.26, "Vzz_axis": "along b (towards a neighbouring Se)"}}}, "ground_state": {"method": "r²SCAN+rVV10", "program": "dft", "energy_above_hull_meV_per_atom": 38, "magnetic_order": "none"}, "notes_on_the_results": {"notes": ["By Löwdin's projections, Sn's valence shell holds 1.89 s and 1.60 p electrons, of which the p orbital along the axis of Vzz holds 0.55 electrons, and the two across it 0.53 each on average. These counts move charge from anions to cations, so they compare only between sites with like neighbours, and to about 0.03 electron. In our tests an imbalance of under 0.2 electron followed the gradient poorly. In a few test crystals an s electron was worth about +3.6 mm/s of shift, and a p electron −0.4."]}, "run_times": {"this_property": ["r²SCAN+rVV10 single point with electric field gradients (6 atoms, 240 k-points): 16 s on 4 vCPUs (AMD EPYC).", "r²SCAN+rVV10 single point (6 atoms, 240 k-points): 19 s on 4 vCPUs (AMD EPYC).", "Together these used 2.3 vCPU-minutes."]}}